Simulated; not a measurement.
{"formula": "Pb9(ClO4)2F16", "space_group": "R-3", "property": "electric field gradients and quadrupole couplings", "method": {"name": "r²SCAN+rVV10", "program": "dft", "known_error": "In our tests on 74 crystals, 83 quadrupole couplings of various elements lay typically 10% from the measured ones, and within 25% four times in five, though small ones can be far off."}, "notes": ["The gradients are for atoms at rest. Vzz is the tensor's principal value of largest size. A coupling is the size of eQVzz/h, for the isotope's tabulated quadrupole moment Q (Stone, IAEA, INDC(NDS)-0833, 2021). A site's number counts its element's sites in the structure's order.", "Spin–orbit coupling is left out, which can move the gradients at and beside Pb. In our tests it moved some heavy elements' by next to nothing, and Bi's in Bi₂Se₃ by over half.", "We haven't compared a gradient at Pb1, Pb2 and Pb3 with measurement, so the known error doesn't cover it.", "The remaining notes are on the crystal's structure and ground state.", "The gap of a halide in r²SCAN+rVV10 is typically 25 to 35% too narrow, by our tests.", "With spin–orbit coupling a gap in r²SCAN+rVV10 is usually too narrow, so it needn't be nearer the real one than the gap without."], "caution": "Some of these results are doubtful; see the notes after them.", "values": {"sites": {"Pb1": {"Vzz_1e21_V_per_m2": -1.39, "asymmetry": 0.0}, "Pb2": {"Vzz_1e21_V_per_m2": -1.17, "asymmetry": 0.0}, "Pb3": {"Vzz_1e21_V_per_m2": -14.0, "asymmetry": 0.98}, "Cl": {"Vzz_1e21_V_per_m2": 0.46, "asymmetry": 0.0, "Vzz_axis": "along c (towards a neighbouring O)", "isotope": "35Cl", "quadrupole_coupling_size_MHz": 0.915, "highest_NQR_line_MHz": 0.458}, "O1": {"Vzz_1e21_V_per_m2": 19.6, "asymmetry": 0.0, "isotope": "17O", "quadrupole_coupling_size_MHz": 12.1, "highest_NQR_line_MHz": 3.64}, "O2": {"Vzz_1e21_V_per_m2": 19.5, "asymmetry": 0.03, "isotope": "17O", "quadrupole_coupling_size_MHz": 12.1, "highest_NQR_line_MHz": 3.62}, "F1": {"Vzz_1e21_V_per_m2": -0.86, "asymmetry": 0.0}, "F2": {"Vzz_1e21_V_per_m2": 0.163, "asymmetry": 0.0}, "F3": {"Vzz_1e21_V_per_m2": 4.57, "asymmetry": 0.28}, "F4": {"Vzz_1e21_V_per_m2": 2.94, "asymmetry": 0.21}}}, "structure": {"cell": {"a": 7.328, "c": 36.784}, "sites": [["Pb", "3a", 0, 0, 0], ["Pb", "6c", 0, 0, 0.3419], ["Pb", "18f", 0.0088, 0.36, 0.4181], ["Cl", "6c", 0, 0, 0.1584], ["O", "6c", 0, 0, 0.198], ["O", "18f", 0.0359, 0.8337, 0.1454], ["F", "6c", 0, 0, 0.068], ["F", "6c", 0, 0, 0.2732], ["F", "18f", 0.0058, 0.2374, 0.5986], ["F", "18f", 0.0068, 0.3563, 0.3549]], "relaxed_in": "r²SCAN+rVV10", "starting_structure": "a measured one from the Crystallography Open Database"}, "ground_state": {"method": "r²SCAN+rVV10", "program": "dft", "energy_above_hull_meV_per_atom": 43, "magnetic_order": "none"}, "notes_on_the_results": {"notes": ["By Löwdin's projections, Cl's p orbital along the axis of Vzz holds 1.01 electrons, and the two across it 1.00 each on average. These counts move charge from anions to cations, so they compare only between sites with like neighbours, and to about 0.03 electron. In our tests an imbalance of under 0.2 electron followed the gradient poorly.", "Where the asymmetry is near 1, Vzz's sign and axis say little.", "The remaining notes are on the crystal's structure and ground state.", "The ground state's band edges weren't searched for again with spin–orbit coupling, so its gap with that may be too wide."]}, "run_times": {"this_property": ["r²SCAN+rVV10 single point with electric field gradients (35 atoms, 75 k-points): 19 s on 16 vCPUs (AMD EPYC).", "r²SCAN+rVV10 single point (35 atoms, 75 k-points): 26 s on 16 vCPUs (AMD EPYC).", "Together these used 12 vCPU-minutes."]}}